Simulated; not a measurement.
{"formula": "ZnBeSe2", "space_group": "Pmn2_1", "property": "lattice thermal conductivity", "of": {"temperature_K": 600}, "method": {"name": "the phonons' Boltzmann equation with three-phonon, four-phonon and isotope scattering, and wave-like tunnelling between branches, on forces from r²SCAN", "program": "The DFT code, phono3py 4.13 and FourPhonon 1.3, with our own scripts for the force constants", "known_error": "In our test of r²SCAN near 300 K on 44 crystals that are bonded in three dimensions, it lay typically 13% above single crystals' measured values and 50% above polycrystals', and one in ten was off by a factor of 2."}, "notes": ["Zn and Be are ordered here on sites with like surroundings, over which a real sample may mix them at random. The conductivity is the ordered model's. Scattering by disorder is left out, so the disordered alloy's may be several times lower, above all where it mixes unlike masses.", "The conductivity is a mean over directions, for the perfect lattice as it is at 0 K, whether or not that survives to this temperature.", "The force constants were fitted to the forces in 178 randomly displaced supercells, with Born charges found by perturbation theory with r²SCAN.", "The strongest bonds set the cubic forces' share, which says little of a loosely held atom.", "The carriers' medians are weighted by the heat that each mode carries, and that of the free path needn't be the product of the other two. These medians follow whichever modes still carry the heat, so more scattering can raise them.", "Branches are counted from the lowest at each wavevector.", "The phonons' mesh has 1,155 wavevectors, and a listed mode's share of the heat is that of all its equivalent wavevectors together. The modes nearest Γ also stand for the longer waves that the mesh misses, so their shares, and those of the lowest frequencies, depend on the mesh. The four-phonon rates are sampled at random, so the lifetime and share of a mode that is scattered mostly that way can be far off.", "Tunnelling between branches is in the conductivity, and is left out of the shares of the heat and of the medians.", "The grains' walls are taken to scatter every phonon. The values by axis within one grain include tunnelling.", "An element's sites are numbered in the order in which the structure lists them.", "Wavevectors q are in the reciprocal axes of the conventional cell.", "The remaining notes are on the crystal's structure and ground state.", "The gap in r²SCAN is typically 20 to 30% too narrow, by our tests."], "structure": {"cell": {"a": 3.816, "b": 7.675, "c": 5.412}, "sites": [["Zn", "2a", 0, 0.1361, 0], ["Be", "2a", 0, 0.6157, 0.0029], ["Se", "2a", 0, 0.3917, 0.2704], ["Se", "2a", 0, 0.8602, 0.2243]], "relaxed_in": "r²SCAN", "starting_structure": "a calculated one from the Alexandria database"}, "values": {"conductivity_W_per_m_K": 7.9, "conductivity_by_axis_W_per_m_K": {"a": 9.3, "b": 7.1, "c": 7.3}, "isotopically_pure_conductivity_W_per_m_K": 8.1, "conductivity_in_100_nm_grains_W_per_m_K": 4.4, "conductivity_by_axis_within_one_100_nm_grain_W_per_m_K": {"a": 5.5, "b": 3.9, "c": 3.9}, "frequency_below_which_heat_is_carried_in_100_nm_grains_cm-1": {"50%": 67, "90%": 156}, "percent_of_heat_by_the_lowest_three_branches_in_100_nm_grains": 59, "lattice_thermal_diffusivity_mm2_per_s": 3.9, "isochoric_heat_capacity_MJ_per_m3_K": 2.02, "heat_carriers": {"median_free_path_nm": 67, "median_speed_km_per_s": 2.5, "median_lifetime_ps": 24, "percent_of_heat_capacity_that_carries_half_the_heat": 0.87}, "frequency_below_which_heat_is_carried_cm-1": {"50%": 50, "90%": 132}, "percent_of_heat_by_frequency_cm-1": {"0 to 20": 9, "20 to 40": 32, "40 to 60": 21, "60 to 80": 16, "80 to 100": 4, "100 to 120": 5, "120 to 140": 5, "140 to 160": 3, "160 to 180": 2, "over 180": 3}, "percent_of_heat_by_branch": {"1": 32, "2": 22, "3": 21, "4": 4, "5": 2, "6": 3, "7 to 24": 16}, "modes_that_carry_the_most_heat": [{"branch": 1, "at": "q = (1/15, 1/7, 1/11)", "equivalent_wavevectors": 8, "frequency_cm-1": 24, "speed_km_per_s": 2.6, "lifetime_ps": 150, "percent_of_heat": 3.2}, {"branch": 3, "at": "q = (0, 0, 1/11)", "equivalent_wavevectors": 2, "frequency_cm-1": 27, "speed_km_per_s": 4.7, "lifetime_ps": 130, "percent_of_heat": 3.0}, {"branch": 3, "at": "q = (1/15, 0, 0)", "equivalent_wavevectors": 2, "frequency_cm-1": 29, "speed_km_per_s": 4.9, "lifetime_ps": 100, "percent_of_heat": 2.7}, {"branch": 3, "at": "q = (1/15, 1/7, 0)", "equivalent_wavevectors": 4, "frequency_cm-1": 39, "speed_km_per_s": 4.6, "lifetime_ps": 59, "percent_of_heat": 2.3}, {"branch": 3, "at": "q = (1/15, 1/7, 1/11)", "equivalent_wavevectors": 8, "frequency_cm-1": 51, "speed_km_per_s": 4.7, "lifetime_ps": 31, "percent_of_heat": 2.3}, {"branch": 1, "at": "q = (1/15, 0, 1/11)", "equivalent_wavevectors": 4, "frequency_cm-1": 20, "speed_km_per_s": 2.4, "lifetime_ps": 170, "percent_of_heat": 1.8}, {"branch": 1, "at": "q = (0, 1/7, 1/11)", "equivalent_wavevectors": 4, "frequency_cm-1": 21, "speed_km_per_s": 2.4, "lifetime_ps": 150, "percent_of_heat": 1.6}, {"branch": 3, "at": "q = (0, 1/7, 0)", "equivalent_wavevectors": 2, "frequency_cm-1": 32, "speed_km_per_s": 5.1, "lifetime_ps": 54, "percent_of_heat": 1.6}], "heat_capacity_weighted_anharmonic_linewidth_percent_of_frequency": 1.8, "cubic_forces_at_classical_thermal_displacements_percent_of_harmonic": 25, "four_phonon_percent_of_heat_carrying_phonons_scattering": 16, "tunnelling_percent_of_conductivity": 1}, "ground_state": {"method": "r²SCAN", "program": "dft", "energy_above_hull_meV_per_atom": 20, "magnetic_order": "none"}, "notes_on_the_results": {"notes": ["The conductivity would be 20% higher without four-phonon scattering, and 2% lower in the relaxation-time approximation.", "Our own correction for the longest sound waves, which phono3py's mesh samples poorly, gives 13% of the conductivity.", "By the fitted force constants, the lowest optical mode at Γ is 69 cm⁻¹, moving the atoms mostly along a, with 54% of its kinetic energy on Zn and 46% on Se (43% on Se2); and the lowest mode of the waves that double the cell, at q = (0, 1/2, 0), is 47 cm⁻¹, moving the atoms mostly along a, with 52% of its kinetic energy on Se (49% on Se2) and 47% on Zn. A mode can be low because its atoms are heavy, so these shares needn't show which atom is held most loosely.", "A separate calculation of its harmonic spectrum, by frozen waves, found no imaginary mode at its own wavevectors."]}, "run_times": {"this_property": ["Drawing of randomly displaced supercells: 2 s on 4 vCPUs (AMD EPYC).", "r²SCAN single point, 130 runs: from 12 s (24 atoms, 12 k-points) to 55 s (40 atoms, 2×2×2 k-mesh) on 4 vCPUs, summing to 49 min.", "r²SCAN single point, 52 runs: from 7 s (40 atoms, 10 k-points) to 18 s (40 atoms, 3×3×3 k-mesh) on 16 vCPUs (AMD EPYC), summing to 9.3 min.", "r²SCAN DFPT permittivity and Born charges with their ground state (8 atoms, 96 k-points, further k-points of its own for the field's response): 17 s on 16 vCPUs (AMD EPYC).", "phono3py and FourPhonon, phonon Boltzmann transport with three-phonon scattering and randomly sampled four-phonon processes, after a fit of force constants to given forces (8 atoms, 1,155 three-phonon q-points): 2.3 min on 16 vCPUs (AMD EPYC).", "Together these used 6.4 vCPU-hours."]}}